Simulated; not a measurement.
{"formula": "Ba2InSbSe5", "space_group": "Cmc2_1", "property": "point defect", "of": {"defect": "In vacancy"}, "method": {"name": "r²SCAN+rVV10 supercell at one k-point, searched from several starting structures in PBEsol, corrected for its size, and set against HSE06's band edges", "program": "VASP 6.6.1, with our DFT code for the band edges and the permittivity, and pydefect 0.10.1 for the correction"}, "notes": ["The remaining notes are on the crystal's structure and ground state.", "Without spin–orbit coupling, a narrow gap in r²SCAN+rVV10 of a compound of Sb, Te, Hg or Tl can be too wide as well as too narrow."], "caution": "Some of these results are doubtful; see the notes after them.", "structure": {"cell": {"a": 4.304, "b": 19.022, "c": 13.157}, "sites": [["Ba", "4a", 0, 0.1134, 0], ["Ba", "4a", 0, 0.1297, 0.3788], ["In", "4a", 0, 0.4393, 0.2418], ["Sb", "4a", 0, 0.218, 0.6658], ["Se", "4a", 0, 0.0439, 0.6306], ["Se", "4a", 0, 0.2836, 0.0252], ["Se", "4a", 0, 0.3104, 0.3213], ["Se", "4a", 0, 0.3545, 0.687], ["Se", "4a", 0, 0.4963, 0.9121]], "relaxed_in": "r²SCAN+rVV10", "starting_structure": "a measured one from the Crystallography Open Database"}, "values": {"host_band_gap_eV": 1.48, "stable_charges": [3, 1, -3], "further_charges_may_be_stable": true, "transition_levels": [{"charges": "+3/+1", "above_valence_band_eV": 0.14, "below_conduction_band_eV": 1.33}, {"charges": "+1/-3", "above_valence_band_eV": 0.47, "below_conduction_band_eV": 1.0}], "formation_energy_with_fermi_level_at_valence_band_top_eV": {"+3": 0.58, "+1": 0.87, "-1": 1.82, "-3": 2.77}, "formation_energy_with_fermi_level_in_mid_gap_eV": 0.55, "growth_for_these_energies": {"favours_the_defect": "most", "chemical_potentials_from_elements_at_0_K_eV": {"In": -1.81}, "in_equilibrium_with": ["solid BaSe₃ from the Materials Project", "solid Ba₃Sb₂Se₇ from the Materials Project"]}, "opposite_growth": {"chemical_potentials_from_elements_at_0_K_eV": {"In": -1.04}, "in_equilibrium_with": ["elemental Sb", "solid Ba₂In₂Se₅ from the Materials Project"], "adds_to_formation_energy_eV": 0.77}}, "ground_state": {"method": "r²SCAN+rVV10", "program": "our DFT code", "energy_above_hull_meV_per_atom": 0, "magnetic_order": "none"}, "notes_on_the_results": {"notes": ["By its imaginary polar vibration the perfect crystal would distort at 0 K, and these numbers are for the undistorted form.", "Charges from +3 to −3 were calculated, in a supercell of 54 atoms whose images lie 11.5 Å apart. There, at one mean-value k-point, away from Γ, VASP relaxed 46 defect structures with PBEsol, and then, with r²SCAN+rVV10, the best at each charge that the defect held. A relaxation stops, often at its first step in the second functional, once it is predicted to gain under 4 meV more in the first or 8 meV in the second, and that gain is counted. One that runs out of steps may have up to 50 meV left. The size correction (after Kumagai and Oba) uses a static permittivity taken as 15 to over 200 by axis. In our DFT code's perturbation theory with r²SCAN a polar vibration is imaginary, at 38i cm⁻¹, so the crystal has no static permittivity of its own, and that vibration is taken as real and very soft.", "Aligned by the mean electrostatic potential, HSE06's valence-band top lies 0.19 eV below r²SCAN+rVV10's, and its conduction-band bottom 0.18 eV above r²SCAN+rVV10's, whose gap is 1.10 eV with the supercell's settings. These values leave out spin–orbit coupling, which narrows the ground state's gap by 0.03 eV. Unless it is said below, a deep level stays put while those edges move, so its depth changes by that edge's shift.", "The level (+3/+1) takes more than one electron at once, and there the charge +2 lies at most 0.14 eV higher (which is what a free hole adds to the charge of +1), so the size of any negative U isn't known. The level (+1/−3) is where those two charges cross, but the charge 0 may be stable between them, since its hole might trap itself in so polar a crystal, and no distortion that would trap it was calculated. The charge of +1 may not be stable at all, since the state at a charge of 0 may lie lower.", "At a charge of −3, its 4 nearest Se (at first 2.55 to 2.66 Å away) move by up to 0.2 Å outwards and 0.1 Å inwards. At a charge of +1, one Se atom nearby moves 3.0 Å, into the empty site, and then has 3 Se at 2.40 to 2.63 Å. At a charge of +3, one Se atom nearby moves 2.1 Å towards the site, and then has 2 Se at 2.36 to 2.40 Å, while one other Se atom moves 1.9 Å, and 4 atoms have between them formed 3 Se–Se bonds of 2.36 to 2.40 Å.", "At a charge of −1 it or the atoms near it can rearrange, but the best such structure that was found misses being stable by 0.00 eV where it comes nearest: one Se atom nearby moves 1.3 Å towards the site, and then has 1 Se at 2.38 Å and 1 In at 2.72 Å, while one other Se atom moves 0.7 Å towards the site.", "The following capture's numbers are only for information, and aren't settled, since one of its two states is never stable. At a charge of −2 the defect can capture an electron from the conduction-band bottom, which frees 1.15 eV. The atoms then move, by 4.3 amu^½ Å in mass-weighted distance, and give 0.36 eV to phonons, so the emission peaks at 0.79 eV. Of that relaxation, 0.20 eV is the correction for the cell's size, mostly for the ions' polarisation beyond it. The motion and its forces are only those within the cell. By the forces that set off that motion, the phonons' mean energy is 14 meV, and so the Huang–Rhys factor is 26. That makes the band 0.16 eV wide at half its height in the cold, and 0.32 eV at 300 K. The two states' parabolas cross 0.44 eV up, which is the classical barrier to capture without light. Any error in HSE06's gap passes into these energies. This capture is at the level (−2/−3), 0.33 eV above the valence-band top and 1.15 eV below the conduction-band bottom. That isn't among the levels above, since the state at a charge of −2 misses being stable by 0.15 eV where it comes nearest. In that state the hole traps itself. 66% of its orbital is on one Se. The Se's 4 bonds to Ba, of 3.16 Å, lengthen by 0.10 Å. The Se moves 0.22 Å relative to those neighbours.", "At a charge of −1 or above, the vacancy's holes can bond the anions around it in many ways. So further starting structures brought those anions together, or moved one towards the empty site. The most promising new structures, if any, were also relaxed in r²SCAN+rVV10, and count where it finds them clearly lower. A still lower one isn't ruled out. That near the valence-band top, and at so high a charge, (+3/+1) may not lie in the gap at all, given the error of the correction for the cell's size.", "These further numbers aren't settled. States at a charge of +2 and 0 aren't counted, since this method can't put a further, loosely held hole on the same footing as the trapped first one. If they are counted, then by r²SCAN+rVV10's own states, at +3, +2, +1, 0, −1, −2 and −3, without the trapped one, (0/−1) lies 0.05 eV inside the valence band, (+3/+2) lies 0.11 eV above the valence-band top, (+2/+1) lies 0.17 eV above the valence-band top and (+1/−3) lies 0.47 eV above the valence-band top. A carrier in a wide orbital is counted from its band edge there, and moves with it from r²SCAN to HSE06. The energy of so spread a hole depends on the cell. At its one k-point, the perfect crystal's highest filled level lies 0.19 eV below the valence-band top.", "The charge +2 came out stable among r²SCAN's own states, so the level that skips it may be false.", "With the Fermi level at the valence-band top, the formation energy is 2.44 eV at a charge of −2. By these runs that charge is never stable.", "With the Fermi level less than 0.55 eV below the conduction-band bottom its energy is below zero, so it would form until it had pushed the Fermi level back.", "The level (+3/+1) lies inside r²SCAN's own valence band, and would leave the gap if it moved with that edge to HSE06's. At a charge of +1 it has in effect become Se on In's site beside a vacancy of Se. No barrier to that change was calculated, so a plain vacancy may persist, with other levels. Only the nearest neighbours are listed, so longer bonds may be left out."], "on_the_method": {"known_error": "This sort of defect wasn't checked systematically, but donors' levels deeper than 0.1 eV were 0.4 eV from measured ones on average, and anion vacancies' 0.6 eV; formation energies were 0.5 eV off for Schottky and Frenkel pairs, nearly all in halides, and a like calculation of neutral oxygen vacancies was 0.8 eV off."}}, "run_times": {"this_property": ["Our DFT code, r²SCAN single point, 2 runs (18 atoms): 50 s (20 k-points) and 2.4 min (80 k-points) on 4 vCPUs (Intel Xeon).", "Our DFT code, r²SCAN single point with band energies, 2 runs (18 atoms, 20 k-points): 12 s (bands at 21 k-points) and 18 s (bands at 49 k-points) on 16 vCPUs (AMD EPYC).", "Our DFT code, r²SCAN single point with band energies (18 atoms, 20 k-points, bands at 17 k-points): 2.0 min on 4 vCPUs (Intel Xeon).", "Our DFT code, HSE06 single point with band energies (18 atoms, 40 k-points, bands at 2 k-points): 6.8 min on 32 vCPUs (AMD EPYC).", "Our DFT code, r²SCAN single point with band energies (18 atoms, 60 k-points, bands at 4 k-points): 43 s on 4 vCPUs (AMD EPYC).", "Our DFT code, r²SCAN DFPT Γ-point phonons, permittivity and Born charges with their ground state (18 atoms, 40 k-points, further k-points of its own for the field's response): 3.2 min on 16 vCPUs (AMD EPYC).", "Our DFT code, r²SCAN DFPT Γ-point phonons with their ground state (18 atoms, 120 k-points): 3.2 min on 16 vCPUs (AMD EPYC).", "pydefect, finite-size charge corrections, 60 runs: 2 to 11 s each on 4 vCPUs, summing to 3.6 min.", "Its runs, timed or not, include those on the perfect crystal, and any on an element, but not those behind its hull of competing phases."]}}